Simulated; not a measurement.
{"formula": "Nb2FeIn", "space_group": "P4/mmm", "property": "relaxed structure and formation energy", "method": {"name": "r²SCAN", "program": "dft", "known_error": "On magnetic metals in our tests, it missed measured formation enthalpies by 0.08 eV per atom and volumes by 2% on average. Its competing phases and elements may have used any of our builds. Put on one zero, their energies agreed within 0.13 meV per atom in nine of ten, but about one magnetic run in fifty ended in another state."}, "notes": ["A learned potential took the relaxation's first steps, and DFT finished it. No distortion of lower symmetry was looked for, except any that an order of spins or orbitals brings, so the crystal may be unstable against one.", "The hull is built from a list of measured and predicted phases of these elements, in the same method. Most of those were relaxed by a learned potential and then loosely by DFT, which in a few left the potential's cell as it was.", "In our tests the cohesive energies of 22 transition metals missed by 0.4 eV per atom on average, and a compound carries its elements' errors in proportion.", "The states at the Fermi level are averaged over about 0.1 eV.", "Our list of phases has no other structure of this formula, so none was compared.", "r²SCAN puts the magnetic metals Cr, Fe and Co too low in energy beside many of their compounds, so one that has been made can seem unstable, most of all where that element is among its competing phases. In our tests, the formation energies of CoSb, Co₂P, Zr₂Co, HfCo₂, FeGe, FeSi and Cr₃Si lay about 0.1 to 0.2 eV per atom above measured ones, but those of Pt's alloys with Cr or Fe (CrPt₃, FePt, FePt₃ and Fe₃Pt) lay about as far below.", "r²SCAN can give a metal moments that are too large, or that the real one lacks, and can choose the wrong order."], "caution": "Some of these results are doubtful; see the notes after them.", "values": {"formation_energy_eV_per_atom": -0.003, "energy_above_hull_meV_per_atom": 71, "cohesive_energy_eV_per_atom": 4.98, "band_gap_eV": 0.0, "states_at_fermi_level_per_eV_per_atom": 0.45, "unenhanced_sommerfeld_coefficient_mJ_per_K2_per_mol_of_atoms": 1.06, "density_g_per_cm3": 8.66, "volume_Å3_per_atom": 17.09, "magnetic_order": "antiferromagnetic", "kind_of_order_is_decided_in_this_method": true, "net_moment_μB_per_formula_unit": 0.0, "dimensions_of_bonding": 3, "is_polar": false, "nearest_neighbours_Å": {"Nb–Fe": 2.64, "In–In": 2.96}, "neighbours": {"Nb": "4 Fe at 2.64 Å, 5 Nb (4 at 2.96 and 1 at 3.22 Å) and 4 In at 3.10 Å", "Fe": "8 Nb at 2.64 Å and 4 Fe at 2.96 Å [distorted cuboctahedron]", "In": "4 In at 2.96 Å and 8 Nb at 3.10 Å [cuboctahedron]"}, "shortest_distances_of_other_pairs_Å": {"Fe–In": 3.9}, "lowest_mixture_of_other_formulas": [{"formula": "Nb6Fe7", "space_group": "R-3m", "share_of_atoms": 0.464, "formation_energy_eV_per_atom": -0.033, "structure_is_from": "the Materials Project"}, {"formula": "Nb3In", "space_group": "P4/mmm", "share_of_atoms": 0.286, "formation_energy_eV_per_atom": -0.085, "structure_is_from": "Alexandria"}, {"formula": "Nb2In5", "space_group": "P4/mbm", "share_of_atoms": 0.25, "formation_energy_eV_per_atom": -0.135, "structure_is_by_analogy": true}], "energy_above_that_mixture_meV_per_atom": 71}, "structure": {"cell": {"a": 2.96, "c": 7.802}, "sites": [["Nb", "2g", 0, 0, 0.2061], ["Fe", "1c", 0.5, 0.5, 0], ["In", "1d", 0.5, 0.5, 0.5]], "relaxed_in": "r²SCAN", "before_relaxation": {"source": "a calculated one from the Alexandria database", "space_group": "P4/mmm", "cell": {"a": 2.917, "c": 8.003}, "sites": [["Nb", "2g", 0, 0, 0.2059], ["Fe", "1c", 0.5, 0.5, 0], ["In", "1d", 0.5, 0.5, 0.5]]}}, "notes_on_the_results": {"notes": ["The formation energy is relative to bcc Nb, ferromagnetic bcc Fe and tetragonal In.", "In its magnetic order, a distortion strains the crystal by up to 0.7%, which is averaged out in the structure that is given."]}, "run_times": {"relaxation_and_ground_state": ["The learned potential PET-OMat, first guess at the structure, which DFT may not use (4 atoms): 11 s on 4 vCPUs (AMD EPYC).", "r²SCAN single point, 19 runs: from 6 s (4 atoms, 128 k-points, spin-polarised) to 46 s (8 atoms, 384 k-points, spin-polarised, light settings) on 4 vCPUs, summing to 5.6 min.", "r²SCAN single point, 4 runs (spin-polarised): from 11 s (16 atoms, 250 k-points, light settings) to 20 s (8 atoms, 650 k-points) on 16 vCPUs, summing to 66 s.", "r²SCAN relaxation (4 atoms, 588 k-points, spin-polarised, 5 steps): 14 s on 4 vCPUs (AMD EPYC).", "r²SCAN relaxation, 3 runs (spin-polarised): from 10 s (8 atoms, 280 k-points, 6 steps) to 25 s (4 atoms, 2,904 k-points, 5 steps) on 16 vCPUs, summing to 52 s.", "r²SCAN single point with band energies (8 atoms, 650 k-points, bands at 276 k-points, spin-polarised): 21 s on 16 vCPUs (AMD EPYC).", "Together these used 61 vCPU-minutes."]}}